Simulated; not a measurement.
{"formula": "Fe2PoBr8", "space_group": "C2/m", "property": "refractive index and optical absorption", "method": {"name": "r²SCAN+U+rVV10 by independent particles, moved to HSE06's gap, without excitons, local fields, phonons or spin–orbit coupling", "program": "dft", "known_error": "In our test on PbTe, whose gap spin–orbit coupling nearly closes, this method falsely made it a solar cell of 28% efficiency."}, "notes": ["In a magnet one shift for all transitions is crude, and those within an ion's own shell, which colour many such crystals, are missing. Local fields would lower the index and the absorption most for light polarised perpendicular to its chains. If p, d or f levels of Po form a band edge, spin–orbit coupling mixes them, which can brighten a weak or forbidden transition, though not one that parity forbids.", "The onsets share the error of HSE06's gap. In our tests on 44 magnetic insulators of 3d metals, HSE06 missed the measured gap, mostly an edge of absorption, by 0.7 eV on average, and was usually too wide.", "The remaining notes are on the crystal's structure and ground state.", "Nearly all the compounds of Po from which the hull is built are copies of like elements' compounds, so a missing competing phase is likelier than usual.", "Without spin–orbit coupling, the gap in r²SCAN+U+rVV10 of a compound of Pb, Bi or Po can be far wider than the real one, as it is in PbTe and Bi₂Te₃.", "With spin–orbit coupling a gap in r²SCAN+U+rVV10 is usually too narrow, so it needn't be nearer the real one than the gap without.", "r²SCAN+U+rVV10 can choose the wrong magnetic order, or give one to a crystal that really has none."], "caution": "Some of these results are doubtful; see the notes after them.", "values": {"refractive_index_at_long_wavelengths": 2.27, "electronic_permittivity": 5.16, "refractive_index_at_589_nm": 2.56, "refractive_index_at_589_nm_by_polarisation": {"along b": 2.41, "at 11° from a": 2.56, "at 10° from c": 2.69}, "birefringence_at_long_wavelengths": 0.178, "birefringence_at_589_nm": 0.276, "abbe_number": null, "onset_of_direct_absorption_at_1_per_μm_eV": 2.34, "onset_above_band_gap_eV": 0.19, "onset_of_direct_absorption_at_10_per_μm_eV": 2.73, "direct_absorption_at_589_nm_per_μm": 0, "efficiency_of_an_ideal_solar_cell_0.5_μm_thick_by_direct_absorption_percent": 14.1}, "structure": {"cell": {"a": 13.911, "b": 7.688, "c": 6.55, "beta": 90.46}, "sites": [["Fe", "4i", 0.1801, 0, 0.5851], ["Po", "2a", 0, 0, 0], ["Br", "4i", 0.1775, 0, 0.2069], ["Br", "4i", 0.3388, 0, 0.7046], ["Br", "8j", 0.0794, 0.244, 0.7367]], "relaxed_in": "r²SCAN+U+rVV10 (U = 2.5 eV on Fe)", "starting_structure": "a guess, made by putting other elements into another crystal's structure, with its cell estimated from like compounds, by learned potentials and a fit to DFT's volumes"}, "ground_state": {"method": "r²SCAN+U+rVV10", "program": "dft", "energy_above_hull_meV_per_atom": 100, "magnetic_order": "antiferromagnetic"}, "notes_on_the_results": {"notes": ["Spin–orbit coupling takes much of r²SCAN+U+rVV10's gap, so this spectrum, which lacks it, may be far from the real one.", "Every transition is moved up by 0.35 eV, which makes the least direct gap 2.28 eV, as in HSE06. The band gap in HSE06 is 2.14 eV, and without phonons nothing is absorbed between the two.", "The transition across r²SCAN+U+rVV10's least direct gap is weak: its Kane energy 2|p|²/m is 0.10 eV, as a mean over polarisations. The first transition at that point whose mean Kane energy is 1 eV or more lies 1.03 eV higher.", "The polarisations' onsets lie close together: their spread, from where one reaches 1 per μm to where all do, is 0.05 eV.", "Up to 9 eV, the mean ε₂, smoothed by 0.1 eV, has peaks of 7.0 at 3.2 eV, 4.9 at 4.3 eV and 5.0 at 5.2 eV.", "The mean index rises by 0.3184 from 656 to 486 nm, for an Abbe number of 4.9, which doesn't count, since the crystal absorbs at or near those wavelengths.", "Sunlight (AM1.5G) offers 11.7 mA/cm² above the band gap of 2.14 eV, of which a film 500 nm thick on a mirror, with no reflection at its front, absorbs 8.4 by direct transitions. With only the radiative loss of a perfect absorber with that gap, a film's efficiency would be 14.1%.", "Spin–orbit coupling, which is left out, narrows the band gap by an estimated 0.74 eV, and may move the onsets by as much. The absorption at 589 nm could then be much stronger. A solar cell's efficiency could be far from this one.", "The remaining notes are on the crystal's structure and ground state.", "The crystal's relaxation moved far from the starting structure."]}, "run_times": {"this_property": ["HSE06 single point with band energies, 2 runs (22 atoms, 16 k-points, bands at 5 k-points, spin-polarised): 2.2 to 2.7 min each on 32 vCPUs (Intel Xeon).", "PBEsol+U single point, 2 runs (22 atoms, 9 k-points, spin-polarised): 58 to 59 s each on 4 vCPUs (Intel Xeon).", "PBEsol+U search for the lowest filling of the orbitals (22 atoms, 9 k-points, spin-polarised, light settings): 1.7 min on 4 vCPUs (Intel Xeon).", "r²SCAN+U+rVV10 single point with independent-particle optics, 2 runs (22 atoms, 72 k-points, spin-polarised): 91 s (1 k-point for the optics, 63 empty bands) and 54 min (141 empty bands, k·p interpolation between the k-points) on 16 vCPUs (Intel Xeon).", "Together these used 18 vCPU-hours."]}}